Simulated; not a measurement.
{"formula": "CeSi2P6", "space_group": "Cmc2_1", "property": "a calculation that gave no result", "of": {"calculation": "relaxation and ground state"}, "method": {"name": "r²SCAN", "program": "dft"}, "structure": {"cell": {"a": 10.183, "b": 28.24, "c": 10.431}, "sites": [["Ce", "4a", 0, 0.0408, 0], ["Ce", "4a", 0, 0.234, 0.4618], ["Ce", "4a", 0, 0.3111, 0.9834], ["Ce", "4a", 0, 0.4195, 0.5768], ["Si", "8b", 0.1605, 0.0808, 0.3995], ["Si", "8b", 0.1704, 0.4334, 0.2186], ["Si", "8b", 0.1714, 0.178, 0.1906], ["Si", "8b", 0.1773, 0.1653, 0.8582], ["P", "4a", 0, 0.0421, 0.298], ["P", "4a", 0, 0.0778, 0.7217], ["P", "4a", 0, 0.1565, 0.7231], ["P", "4a", 0, 0.227, 0.1743], ["P", "4a", 0, 0.3187, 0.7005], ["P", "4a", 0, 0.3453, 0.371], ["P", "4a", 0, 0.425, 0.9392], ["P", "4a", 0, 0.4693, 0.115], ["P", "8b", 0.1531, 0.0469, 0.5983], ["P", "8b", 0.154, 0.3538, 0.2232], ["P", "8b", 0.1595, 0.4578, 0.8237], ["P", "8b", 0.1646, 0.2672, 0.6893], ["P", "8b", 0.2008, 0.4707, 0.4059], ["P", "8b", 0.2046, 0.1569, 0.3991], ["P", "8b", 0.2066, 0.1218, 0.039], ["P", "8b", 0.2076, 0.2427, 0.8878]], "relaxed_in": null, "starting_structure": "a calculated one from the Open Quantum Materials Database"}, "notes_on_the_results": {"notes": ["It was stopped before it finished."]}, "run_times": {"relaxation_and_ground_state": ["The learned potential PET-MAD, first guess at the structure, which DFT may not use (72 atoms): 20 s on 4 vCPUs (AMD EPYC).", "r²SCAN single point, 43 runs (spin-polarised): from 12 min (72 atoms, 18 k-points, light settings) to 89 min (72 atoms, 15 k-points, light settings) on 16 vCPUs, summing to 24 h.", "r²SCAN single point, 17 runs (spin-polarised): from 13 min (72 atoms, 36 k-points, light settings) to 96 min (144 atoms, 18 k-points, light settings) on 32 vCPUs, summing to 11 h.", "r²SCAN relaxation (72 atoms, 3×3×3 k-mesh, spin-polarised, 7 steps): 42 min on 16 vCPUs (AMD EPYC).", "r²SCAN relaxation (72 atoms, 15 k-points, spin-polarised, 6 steps): 52 min on 32 vCPUs (AMD EPYC).", "r²SCAN single point, with its SCF unconverged, 17 runs (spin-polarised): from 11 min (72 atoms, 15 k-points, light settings) to 54 min (144 atoms, 18 k-points, light settings) on 16 vCPUs (AMD EPYC), summing to 8.1 h.", "r²SCAN single point, 5 runs (light settings): from 18 s (72 atoms, 15 k-points) to 7.7 min (144 atoms, 16 k-points, spin-polarised) on 16 vCPUs (AMD EPYC), summing to 29 min.", "r²SCAN relaxation, with its SCF unconverged (72 atoms, 15 k-points, spin-polarised): 12 min on 16 vCPUs (AMD EPYC).", "Together these used 918 vCPU-hours."]}}